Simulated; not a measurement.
{"formula": "LiCaAlF6", "space_group": "P-31c", "property": "the elastic constants, and the bulk, shear and Young's moduli", "method": {"name": "small strains, starting from the crystal as relaxed in rev-vdW-DF2", "program": "VASP 6.6.1", "run_in": "rev-vdW-DF2", "as_run": ["VASP strained the relaxed crystal, in rev-vdW-DF2."], "in_general": "The cell is strained slightly along each independent direction, its atoms are relaxed, and the elastic constants are read from the stresses, in the ground state's own method and magnetic order. The moduli are Hill's means for a dense polycrystal at 0 K. They say how a perfect crystal gives at first, and nothing of when it yields or breaks. Our DFT code, VASP or ABINIT gives the forces and stresses, and our own scripts fit the constants to them. Outside our DFT code they also relax the atoms, and they correct VASP's stress for its cutoff."}, "notes": ["VASP strained the relaxed crystal, in rev-vdW-DF2."], "values": {"bulk_modulus_in_GPa": 70, "shear_modulus_in_GPa": 38, "Young's_modulus_in_GPa": 96}, "structure": {"cell": {"a": 5.031, "c": 9.648}, "sites": [["Li", "2c", "1/3", "2/3", 0.25], ["Ca", "2b", 0, 0, 0], ["Al", "2d", "2/3", "1/3", 0.25], ["F", "12i", 0.0283, 0.375, 0.6424]], "relaxed_in": "rev-vdW-DF2", "starting_structure": "a measured one from the Crystallography Open Database"}, "notes_on_the_results": {"notes": ["Elastic constants in GPa (atoms relaxed under strains of about 1%, x along a and y in the plane of a and b): C₁₁ = 119, C₁₂ = 41.7, C₁₃ = 51.0, C₃₃ = 106, C₄₄ = 51.2, C₁₅ = 18.1.", "A polycrystal, by Hill's mean: bulk modulus 70.0 GPa, shear modulus 37.9 GPa, Young's modulus 96.4 GPa, Poisson's ratio 0.27."]}, "run_times": {"this_calculation": ["The learned potential PET-OMat, finite-difference Hessian to precondition DFT's relaxation, 5 runs (18 atoms): 12 to 13 s each on 4 vCPUs (AMD EPYC), summing to 61 s.", "VASP, rev-vdW-DF2 relaxation in a fixed cell for the elastic constants, 5 runs (18 atoms, 108 k-points): from 98 s (2 steps) to 4.3 min (3 steps) on 32 vCPUs, summing to 16 min.", "Together these used 8.3 vCPU-hours."]}}